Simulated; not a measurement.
{"formula": "Li3Sb", "space_group": "Fm-3m", "property": "orbital make-up of the electronic states", "method": {"name": "r²SCAN, with Löwdin's projections of the states", "program": "our DFT code", "known_error": "In our tests on 61 crystals, our DFT code and VASP agreed within 0.05 eV on a centre and 1 point on a share nine times in ten, but another choice of orbitals often changes a share by 10 to 60% of itself, and typically moves a centre by 0.1 eV, or by 0.3 for an early metal's d and 0.7 for a metal's p."}, "notes": ["Our DFT code projects the states on free atoms' orbitals, made orthogonal by Löwdin's method, and our own script averages over energy, so counts and shares are approximate.", "A shell's centre is the mean energy of the middle 80% of its filled states, over all its element's atoms, and its marks are the means around their 10% and 90% points. Its count includes its share of the bonds, so a formally empty shell has one too.", "Energies are from the valence-band top, and states are counted down to −17 eV. A shell may have gaps between its marks, so its centre is a mean and needn't be a level. Weight in a distant band can pull a mark far out, and the centre too.", "The shares of the highest filled and the lowest empty state are means over any states that are degenerate with them. Those within 0.3 eV can differ, since a flatter band nearby can outweigh that state.", "These states are calculated without spin–orbit coupling, which would split Sb 5p.", "The remaining notes are on the crystal's structure and ground state.", "A real form can lie above another if it is made at high pressure or temperature. DFT can also misrank two forms, as r²SCAN puts rutile above anatase, and hcp Co above bcc.", "With spin–orbit coupling a gap in r²SCAN is usually too narrow, so it needn't be nearer the real one than the gap without."], "caution": "Some of these results are doubtful; see the notes after them.", "structure": {"cell": {"a": 6.546}, "sites": [["Li", "4a", 0, 0, 0], ["Li", "8c", 0.25, 0.25, 0.25], ["Sb", "4b", 0.5, 0.5, 0.5]], "relaxed_in": "r²SCAN", "starting_structure": "a measured one from the Crystallography Open Database"}, "values": {"filled_shells": {"Sb 5s": {"electrons_per_atom": 1.6, "centre_eV": -8.83, "lower_mark_eV": -9.2, "upper_mark_eV": -7.1}, "Sb 5p": {"electrons_per_atom": 4.9, "centre_eV": -1.97, "lower_mark_eV": -3.3, "upper_mark_eV": -0.7}}, "shares_within_0.3_eV_of_the_valence_band_top_percent": {"Sb 5p": 95, "Sb 5s": 1, "the rest": 4}, "shares_within_0.3_eV_of_the_conduction_band_bottom_percent": {"Sb 5s": 7, "Sb 5p": 2, "the rest": 90}, "shares_of_the_highest_filled_state_percent": {"Sb 5p": 97, "the rest": 3}, "shares_of_the_lowest_empty_state_percent": {"Sb 5s": 8, "the rest": 92}}, "ground_state": {"method": "r²SCAN", "program": "our DFT code", "energy_above_hull_meV_per_atom": 10, "magnetic_order": "none"}, "notes_on_the_results": {"notes": ["The rest of the states lies in shells that aren't named, such as most elements' outer s, or in no orbital, as between the atoms. At the conduction-band bottom it is so large that the named shells are a poor description. Most metals' empty p shells aren't projected on, so their neighbours' counts and shares take in part of that weight.", "The remaining notes are on the crystal's structure and ground state.", "The crystal lies 10 meV per atom above another structure of this formula, a measured one (COD 1010289) in space group P6_3/mmc.", "Without spin–orbit coupling, a narrow gap in r²SCAN of a compound of Sb, Te, Hg or Tl can be too wide as well as too narrow."]}, "run_times": {"this_property": ["Our DFT code, r²SCAN single point with density of states (4 atoms, 7×7×7 k-mesh, 15×15×15 k-mesh for the density of states): 4 s on 4 vCPUs (AMD EPYC)."]}}